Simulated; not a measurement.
{"formula": "Cu2UO2(PO4)2", "space_group": "C2/m", "property": "vacancy", "of": {"defect": "O vacancy", "site": ["O", "4i", 0.0928, 0, 0.8365], "charge": 0}, "method": {"name": "r²SCAN supercell, relaxed in a fixed cell", "program": "dft", "known_error": "In 25 pure metals the vacancy's energy was 0.3 eV from the measured one on average and up to 1.1 eV off, and O's in twelve oxides 0.8 eV and up to 1.9; no alloy or metallic compound was checked, and of magnetic compounds only two oxides, whose O vacancies were 0.3 and 0.9 eV too high."}, "notes": ["It is in an antiferromagnetic supercell of 90 atoms that repeats every 10.1 Å.", "In the compound the chemical potential of O is at most its element's, and wherever it is lower, the vacancy costs less by as much.", "This functional tends to spread electrons that may really be localised, with a distortion and a deep level, and no starting structure was made to localise a single one.", "Only the neutral defect was calculated, though in a crystal with a gap a charged one may cost less.", "An element's sites are numbered in the order in which the structure lists them.", "The values leave out spin–orbit coupling.", "The remaining notes are on the crystal's structure and ground state.", "r²SCAN can choose the wrong magnetic order, or give one to a crystal that really has none."], "caution": "Some of these results are doubtful; see the notes after them.", "structure": {"cell": {"a": 14.124, "b": 5.775, "c": 5.036, "beta": 107.42}, "sites": [["Cu", "4e", 0.25, 0.25, 0], ["U", "2c", 0, 0, 0.5], ["P", "4i", 0.3502, 0, 0.5822], ["O", "4i", 0.0928, 0, 0.8365], ["O", "4i", 0.2796, 0, 0.276], ["O", "4i", 0.284, 0, 0.7806], ["O", "8j", 0.0878, 0.2815, 0.3671]], "relaxed_in": "r²SCAN", "starting_structure": "a calculated one from the Materials Project"}, "values": {"formation_energy_with_its_atom_put_in_its_element_eV": 3.11, "the_same_with_no_atom_moved_eV": 3.61, "element_as": "O₂ molecules", "change_of_net_moment_muB": null}, "ground_state": {"method": "r²SCAN", "program": "dft", "energy_above_hull_meV_per_atom": 0, "magnetic_order": "antiferromagnetic"}, "notes_on_the_results": {"notes": ["Those differ slightly, which adds to the error of any difference between the runs, and can by itself fail a check.", "Of the sites that DFT relaxed, the cheapest is O1.", "Relaxing moves the nearest atom, U, by 0.09 Å outwards.", "It has a net moment of 1.01 μB. This cell's electrons don't divide between the spins in whole numbers, as a lone defect's would, so its moment is unsure. The crystal's gap in r²SCAN is 1.76 eV, and the vacancy leaves 1.0 electrons in it, about 0.7 eV above the valence band, and 1.0 electrons in the conduction band or near it. Further filled levels lie up to about 0.1 eV above the valence band. In so small a cell, the vacancy's energy can lie 0.5 eV from a lone one's.", "A learned potential (PET-OMat) gave DFT its first guess, and found no other low minimum by pushing the atoms around this vacancy. Further sites were relaxed only with that potential, which puts O2, O3 and O4 higher, though it can misrank them.", "The remaining notes are on the crystal's structure and ground state.", "Without a U, the gap in r²SCAN of a compound with moments on an open d shell can be several times too narrow."]}, "run_times": {"this_property": ["The learned potential PET-OMat, relaxations of a supercell with a vacancy (89 atoms, 4 defect positions): 4.9 min on 16 vCPUs (AMD EPYC).", "r²SCAN relaxation in a fixed cell (89 atoms, 9 k-points, spin-polarised, 7 steps): 19 min on 16 vCPUs (AMD EPYC).", "r²SCAN single point, 4 runs (89 atoms, spin-polarised): from 5.3 min to 11 min (both of those: 9 k-points) on 16 vCPUs, summing to 35 min.", "r²SCAN single point, 2 runs (30 atoms, spin-polarised): 7 s (36 k-points) and 32 s (27 k-points) on 16 vCPUs.", "r²SCAN relaxation in a fixed cell (90 atoms, 9 k-points, spin-polarised, 6 steps): 1.8 min on 16 vCPUs (Intel Xeon).", "Together these used 16 vCPU-hours.", "Its runs, timed or not, include those on the perfect crystal, but not any shared ones behind its element's energy."]}}